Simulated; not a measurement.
{"formula": "La2MnPd9", "space_group": "P4/mmm", "property": "magnetic ground state among collinear orders", "method": {"name": "r²SCAN", "program": "dft", "known_error": "On metals of V to Ni other than oxides and halides in our tests, it told rightly whether a magnet has a net moment or is an antiferromagnet in 82 of 96, made strong magnets' net moments 14% too large on average, and gave moments to 13 of 22 that have no magnetic order. Its competing phases and elements may have used any of our builds. Put on one zero, their energies agreed within 0.13 meV per atom in nine of ten, but about one magnetic run in fifty ended in another state."}, "notes": ["The moments are spins alone, and a site's is that within a sphere whose radius is about 0.4 of its atom's shortest bond.", "A label such as Pd4 counts that element's sites, in the structure's order.", "Plain r²SCAN's moments in the antiferromagnetic metals that we tested were about right where the measured ones are large, but 1 to 2 μB too high where those are about 2 μB or less. Plain r²SCAN also gives moments, small or large, to many metals that have no magnetic order."], "caution": "Some of these results are doubtful; see the notes after them.", "values": {"magnetic_order": "antiferromagnetic", "kind_of_order_is_decided_in_this_method": false, "net_moment_μB_per_formula_unit": 0.0, "site_moments_μB": {"Mn": [4.28, -4.28], "Pd4": [0.05, -0.05, 0.0]}, "list_of_orders": [{"order": "the ground state's order (spins opposed in half of the Mn–Mn pairs at 4.16 Å and all at 12.06 Å)", "energy_meV_per_magnetic_atom": -9.1}, {"order": "spins opposed in half of the Mn–Mn pairs at 4.16 Å and none at 12.06 Å", "energy_meV_per_magnetic_atom": -6.9}, {"order": "spins opposed in none of the Mn–Mn pairs at 4.16 Å and all at 12.06 Å", "energy_meV_per_magnetic_atom": -5.9}, {"order": "parallel spins", "energy_meV_per_magnetic_atom": 0}, {"order": "spins opposed in all of the Mn–Mn pairs at 4.16 Å and none at 12.06 Å", "energy_meV_per_magnetic_atom": 32}]}, "structure": {"cell": {"a": 4.158, "c": 12.056}, "sites": [["La", "2g", 0, 0, 0.3217], ["Mn", "1a", 0, 0, 0], ["Pd", "1c", 0.5, 0.5, 0], ["Pd", "2e", 0, 0.5, 0.5], ["Pd", "2h", 0.5, 0.5, 0.3263], ["Pd", "4i", 0, 0.5, 0.1486]], "relaxed_in": "r²SCAN", "starting_structure": "a calculated one from the Alexandria database"}, "ground_state": {"method": "r²SCAN", "program": "dft", "energy_above_hull_meV_per_atom": 31}, "notes_on_the_results": {"notes": ["By their coarse meshes of k-points, the list's energies can be several meV off.", "The magnetic order is undecided, since the lowest states are too close to rank with confidence. One of them has a net moment of 4.6 μB per formula unit, and the values are for another. Spins are opposed in half of the Mn–Mn pairs at 4.16 Å and in all at 5.88 Å. The spins form alternating (101) layers, 3.9 Å apart.", "This is the lowest state found from six collinear starts. The list's distances and energies, per Mn, are from rougher runs with fewer k-points, on the structure relaxed from parallel spins. With the full k-points, and relaxed only where that promised a gain, this state lies 3.7 meV per Mn below parallel spins. Relaxing this order promised next to no gain, so its structure is the one to which the parallel start relaxed. The list leaves out further states, from +34 up."]}}